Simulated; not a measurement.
{"material": "amorphous ErScO₃ on GaN", "family": "amorphous insulators on GaN and silicon carbide", "design": {"channel": "GaN", "host": "Sc", "guest": "Er", "share": 0.5, "nitrogen": 0}, "what": "one cell of amorphous ErScO₃", "formula": "Er20Sc20O60", "method": "Quenched from the melt with the learned potential PET-MAD, which also gave the vibrations, and relaxed with its cell in r²SCAN (our DFT code). The gap with vibrations is from one snapshot, so its difference from the gap at rest is noisy. A gap is at Γ. It passes over one filled level for every 20 anions, and up to as many empty ones that are spread over fewer than ten atoms. The optical permittivity is from r²SCAN in VASP.", "check_against_measurements": {"summary": "Barriers for holes were compared with 18 photoemission values from three groups, mostly of simple oxides on GaN. A change of insulator within one group's values was 0.63 eV off, against 1.03 eV for predicting no change, but among the metal oxides alone it was hardly better than predicting no change. Barriers for electrons failed the same check (1.6 eV off, no better than no change), and oxynitrides, the interface's own dipole and the other properties are unchecked.", "properties": {"barrier for holes": {"bar": "missed, with an error in a change of 0.63 eV, where 0.5 was allowed and predicting no change gives 1.03", "least_change_taken_as_resolved": "0.65 eV"}}, "failed": {"barrier for electrons": "an error in a change of 1.63 eV, against a bar of 0.50 and 1.60 for predicting no change"}}, "known_limit": "Against 12 measured cases on GaN and SiC, ten of this method's conduction edges were within about 0.8 eV, as often high as low. MgO's was about 3 eV too low, and that of an oxide of Al and Ti 1.5 eV too high. So a change in the barrier for electrons between insulators was no better than predicting none. Where our DFT code holds a lanthanide's 4f shell in the core, it uses pslibrary's PAW files with an added f projector. That projector was set by agreement with VASP, so a repeat in VASP isn't wholly independent.", "caveats": ["The learned potential treated Er as Y. DFT has Er with its 4f shell in the core, so the edges leave out any 4f levels.", "By our own rule, a cell is partly crystallised if its cations' strongest Bragg peak is over half a perfect crystal's. Glassy ones have 0.15 to 0.4 of it, and some lie between.", "The hybrid's gaps of these glasses can miss those of real films by about 2 eV either way. Silica's is 9.9 eV against a measured 8.9 (Afanas'ev and Stesmans, 2000), and MgO's barriers on GaN are 2.3 eV for holes and 0.1 for electrons, against a measured 1.2 and 2.8 (Supardan and colleagues, 2019)."], "quench_ps": 13.8, "partly_crystallised": false, "density_g_cm3": 6.258, "optical_permittivity_zz": 3.913, "gap_ev": {"r2scan": 4.153, "hse06": 5.183, "dielectric_dependent_pbe0": 5.978, "dielectric_dependent_pbe0_with_vibrations": 5.675}, "cations": {"Er": {"anions_around": 6.2, "median_bond_angstrom": 2.257}, "Sc": {"anions_around": 5.8, "median_bond_angstrom": 2.098}}, "largest_force_left_ev_angstrom": 0.047, "structure_from_learned_potential": {"lattice_angstrom": [[11.192, 0.0, 0.0], [0.0, 11.192, 0.0], [0.0, 0.0, 11.192]], "sites_fractional": [["O", 0.5744, 0.6585, 0.9908], ["Sc", 0.3723, 0.7418, 0.6299], ["O", 0.0197, 0.6563, 0.8324], ["O", 0.7488, 0.5794, 0.7724], ["Er", 0.0585, 0.5181, 0.4314], ["Sc", 0.5276, 0.8114, 0.1173], ["O", 0.5915, 0.17, 0.2438], ["Sc", 0.9942, 0.6756, 0.1821], ["O", 0.871, 0.3014, 0.1044], ["O", 0.2209, 0.0606, 0.2027], ["Er", 0.871, 0.1829, 0.8224], ["O", 0.6929, 0.6724, 0.4713], ["Sc", 0.5913, 0.8063, 0.3862], ["O", 0.5217, 0.6789, 0.2485], ["O", 0.3679, 0.5389, 0.0018], ["Er", 0.1494, 0.0742, 0.6544], ["Er", 0.7641, 0.692, 0.9542], ["Er", 0.4173, 0.0879, 0.1633], ["O", 0.827, 0.6292, 0.2684], ["Er", 0.3431, 0.938, 0.8466], ["O", 0.881, 0.0059, 0.951], ["O", 0.0363, 0.7028, 0.3514], ["Sc", 0.9799, 0.4046, 0.9873], ["Er", 0.9356, 0.5308, 0.704], ["O", 0.529, 0.476, 0.4773], ["O", 0.5288, 0.0274, 0.7905], ["O", 0.7487, 0.8733, 0.2975], ["O", 0.4093, 0.4444, 0.2469], ["O", 0.6685, 0.4133, 0.2594], ["Sc", 0.5996, 0.3866, 0.6329], ["Sc", 0.7172, 0.4293, 0.8734], ["O", 0.9709, 0.9165, 0.4496], ["Er", 0.5327, 0.223, 0.8745], ["O", 0.6748, 0.1299, 0.9689], ["O", 0.692, 0.2808, 0.7649], ["O", 0.2474, 0.6401, 0.5357], ["O", 0.5627, 0.9879, 0.4742], ["O", 0.5034, 0.9278, 0.2582], ["O", 0.256, 0.1113, 0.8098], ["Sc", 0.7235, 0.5099, 0.4124], ["Er", 0.3907, 0.5864, 0.3916], ["Er", 0.9985, 0.1519, 0.1341], ["Er", 0.2018, 0.877, 0.1317], ["O", 0.0335, 0.9153, 0.6807], ["O", 0.1759, 0.6788, 0.1222], ["O", 0.8082, 0.0891, 0.1964], ["Sc", 0.6946, 0.9716, 0.8771], ["O", 0.1682, 0.8636, 0.9357], ["Er", 0.9843, 0.8555, 0.862], ["Sc", 0.0854, 0.0049, 0.3472], ["O", 0.6155, 0.3562, 0.0106], ["O", 0.152, 0.4436, 0.9444], ["O", 0.9698, 0.1535, 0.6498], ["O", 0.024, 0.4069, 0.5824], ["O", 0.0304, 0.2182, 0.9462], ["O", 0.7629, 0.0468, 0.7251], ["O", 0.3959, 0.1994, 0.0082], ["Sc", 0.7054, 0.2266, 0.1157], ["Er", 0.2195, 0.2545, 0.9452], ["O", 0.916, 0.7719, 0.0489], ["O", 0.172, 0.2844, 0.1408], ["O", 0.7713, 0.1162, 0.4852], ["Er", 0.5126, 0.3071, 0.3653], ["O", 0.2124, 0.8731, 0.3639], ["O", 0.8955, 0.4229, 0.3662], ["Sc", 0.4715, 0.6014, 0.8549], ["O", 0.8924, 0.3828, 0.8341], ["Er", 0.5389, 0.5077, 0.1214], ["Sc", 0.8769, 0.9873, 0.5923], ["O", 0.5233, 0.4393, 0.7924], ["Sc", 0.2039, 0.2395, 0.3201], ["O", 0.438, 0.7703, 0.465], ["O", 0.0179, 0.5015, 0.151], ["O", 0.5378, 0.2363, 0.5618], ["Sc", 0.693, 0.0447, 0.3364], ["O", 0.5354, 0.7038, 0.7032], ["O", 0.6785, 0.8696, 0.0369], ["Er", 0.1109, 0.7894, 0.5245], ["O", 0.7604, 0.8614, 0.5533], ["Sc", 0.8419, 0.4605, 0.1971], ["O", 0.3908, 0.9087, 0.0436], ["O", 0.2935, 0.9071, 0.631], ["O", 0.8099, 0.5136, 0.017], ["O", 0.199, 0.0965, 0.4716], ["O", 0.9442, 0.6631, 0.5566], ["Sc", 0.8366, 0.9235, 0.1248], ["Er", 0.9046, 0.2743, 0.4948], ["Sc", 0.8559, 0.7613, 0.4138], ["Er", 0.1921, 0.6448, 0.9232], ["O", 0.0267, 0.184, 0.3326], ["Er", 0.3623, 0.9778, 0.4364], ["O", 0.3328, 0.7171, 0.8107], ["O", 0.374, 0.178, 0.3381], ["O", 0.7797, 0.818, 0.8062], ["O", 0.7592, 0.4106, 0.5564], ["Sc", 0.7055, 0.7263, 0.6597], ["Er", 0.2264, 0.4735, 0.1482], ["O", 0.0149, 0.9477, 0.1831], ["Sc", 0.6216, 0.0846, 0.6119], ["O", 0.2062, 0.4245, 0.3499]]}, "structure_after_r2scan": {"lattice_angstrom": [[11.234, 0.333, -0.074], [0.333, 11.207, -0.094], [-0.074, -0.094, 10.979]], "sites_fractional": [["O", 0.581, 0.6602, 0.9955], ["Sc", 0.3796, 0.7511, 0.6297], ["O", 0.0252, 0.6474, 0.83], ["O", 0.7542, 0.5853, 0.7706], ["Er", 0.0375, 0.504, 0.4153], ["Sc", 0.5369, 0.8159, 0.1223], ["O", 0.5832, 0.1792, 0.242], ["Sc", 0.9971, 0.6668, 0.1765], ["O", 0.8662, 0.3024, 0.0971], ["O", 0.2424, 0.0367, 0.2295], ["Er", 0.8709, 0.1815, 0.8223], ["O", 0.6968, 0.6749, 0.4744], ["Sc", 0.6033, 0.8293, 0.4071], ["O", 0.5171, 0.6823, 0.2429], ["O", 0.3725, 0.5429, 0.9925], ["Er", 0.1457, 0.0589, 0.658], ["Er", 0.7638, 0.6971, 0.9516], ["Er", 0.4153, 0.0908, 0.1654], ["O", 0.8313, 0.6281, 0.2701], ["Er", 0.3213, 0.9168, 0.8578], ["O", 0.8862, 0.0087, 0.9549], ["O", 0.0403, 0.6937, 0.349], ["Sc", 0.9805, 0.4005, 0.9839], ["Er", 0.9381, 0.5268, 0.7009], ["O", 0.5336, 0.4884, 0.4712], ["O", 0.5404, 0.0539, 0.7824], ["O", 0.7509, 0.8774, 0.2937], ["O", 0.3993, 0.459, 0.2494], ["O", 0.6628, 0.4162, 0.2507], ["Sc", 0.6007, 0.3931, 0.6277], ["Sc", 0.7195, 0.435, 0.8692], ["O", 0.9716, 0.9084, 0.4475], ["Er", 0.5358, 0.2356, 0.8782], ["O", 0.6753, 0.1382, 0.9718], ["O", 0.6922, 0.2805, 0.7621], ["O", 0.2693, 0.6465, 0.5335], ["O", 0.558, 0.0009, 0.4781], ["O", 0.5088, 0.9371, 0.2614], ["O", 0.2373, 0.0894, 0.8239], ["Sc", 0.7153, 0.509, 0.412], ["Er", 0.4005, 0.6107, 0.3854], ["Er", 0.9896, 0.1491, 0.1294], ["Er", 0.2089, 0.8629, 0.1438], ["O", 0.0347, 0.906, 0.6827], ["O", 0.1759, 0.6637, 0.1242], ["O", 0.8068, 0.0948, 0.1984], ["Sc", 0.6931, 0.9813, 0.8747], ["O", 0.1663, 0.8479, 0.9453], ["Er", 0.9839, 0.8473, 0.8634], ["Sc", 0.0827, 0.9979, 0.3497], ["O", 0.6169, 0.3691, 0.0068], ["O", 0.1564, 0.434, 0.9524], ["O", 0.9667, 0.1473, 0.6491], ["O", 0.0222, 0.4002, 0.574], ["O", 0.0285, 0.2165, 0.9454], ["O", 0.7689, 0.0473, 0.7265], ["O", 0.3982, 0.2041, 0.0072], ["Sc", 0.7005, 0.2388, 0.121], ["Er", 0.2164, 0.2423, 0.947], ["O", 0.9153, 0.7702, 0.0471], ["O", 0.1737, 0.2607, 0.1406], ["O", 0.7713, 0.1195, 0.4843], ["Er", 0.4988, 0.3161, 0.3624], ["O", 0.2122, 0.8572, 0.3675], ["O", 0.8834, 0.4111, 0.361], ["Sc", 0.475, 0.6127, 0.8555], ["O", 0.8931, 0.3799, 0.8254], ["Er", 0.5269, 0.5162, 0.1191], ["Sc", 0.8765, 0.9862, 0.5903], ["O", 0.5321, 0.4547, 0.7871], ["Sc", 0.1962, 0.2269, 0.3283], ["O", 0.4462, 0.7866, 0.4651], ["O", 0.0181, 0.4894, 0.16], ["O", 0.5356, 0.2515, 0.5519], ["Sc", 0.6904, 0.0534, 0.3343], ["O", 0.541, 0.7293, 0.7192], ["O", 0.6809, 0.8753, 0.0332], ["Er", 0.113, 0.7739, 0.5208], ["O", 0.7548, 0.8658, 0.5467], ["Sc", 0.8346, 0.4624, 0.1911], ["O", 0.3882, 0.9034, 0.0473], ["O", 0.2895, 0.908, 0.6382], ["O", 0.8192, 0.5194, 0.011], ["O", 0.1959, 0.0914, 0.4755], ["O", 0.9498, 0.6557, 0.5535], ["Sc", 0.8385, 0.9272, 0.1229], ["Er", 0.9025, 0.2695, 0.4954], ["Sc", 0.8586, 0.7567, 0.4113], ["Er", 0.1982, 0.6324, 0.9244], ["O", 0.02, 0.1757, 0.3308], ["Er", 0.3572, 0.9781, 0.4249], ["O", 0.3261, 0.7148, 0.8075], ["O", 0.3726, 0.1838, 0.3408], ["O", 0.7885, 0.8206, 0.8061], ["O", 0.7614, 0.4118, 0.5582], ["Sc", 0.7077, 0.7322, 0.6627], ["Er", 0.2207, 0.4561, 0.1552], ["O", 0.0257, 0.9497, 0.1771], ["Sc", 0.6204, 0.0989, 0.6163], ["O", 0.19, 0.4062, 0.346]]}, "run_times": ["r²SCAN and HSE06 on the channel's crystal in our DFT code (4 atoms): 11 s on 16 vCPUs (Intel Xeon).", "melt, quench and vibrations of the glass with PET-MAD, 6 runs (100 atoms): 2,528 to 2,619 s each on 4 vCPUs (AMD EPYC).", "r²SCAN relaxation of the glass in our DFT code, 6 runs (100 atoms): 196 to 622 s each on 16 vCPUs (Intel Xeon).", "levels of the glass in our DFT code, once with HSE06 and twice with dielectric-dependent PBE0, 6 runs (100 atoms): 238 to 430 s each on 16 vCPUs (AMD EPYC, Intel Xeon).", "melt and quench of the insulator on the channel with PET-MAD, 10 runs (282 atoms): 744 to 2,513 s each on 16 vCPUs (AMD EPYC, Intel Xeon).", "r²SCAN relaxation of the stack in our DFT code, 10 runs (372 atoms): 472 to 1,473 s each on 16 vCPUs (AMD EPYC, Intel Xeon)."]}